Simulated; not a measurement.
{"formula": "ZnSe", "space_group": "F-43m", "property": "point defect", "of": {"defect": "Ni on Zn's site"}, "method": {"name": "r²SCAN supercell at one k-point, searched from several starting structures in PBEsol, corrected for its size, and set against HSE06's band edges, with the energies of the states that are stable or nearly so from a larger supercell of 128 atoms", "program": "VASP 6.6.1, with our DFT code for the band edges and the permittivity, and pydefect 0.10.1 for the correction", "known_error": "Twenty-nine levels of Ti to Cu, nearly all in tetrahedral semiconductors, were 0.2 eV from measured ones on average, but both in gaps of over 3.5 eV were 0.8 too high; formation energies were 0.5 eV off for Schottky and Frenkel pairs, nearly all in halides, and a like calculation of neutral oxygen vacancies was 0.8 eV off; those tests had no larger supercell. This method failed a later check on 3d metals on a host atom's site, though it would have passed without the cases in Ge. It missed 8 of 35 measured levels, and we allowed at most a fifth. With each missed one put at a band edge, it was off by 19% of the gap on average, and a guess of mid-gap by 23%. That leaves out 10 more, which it hadn't been run for. Of the 19 in hosts other than Ge it missed 1, and was off by 10%, against that guess's 24%."}, "notes": ["The remaining notes are on the crystal's structure and ground state.", "The gap in r²SCAN is typically 20 to 30% too narrow, by our tests."], "caution": "Some of these results are doubtful; see the notes after them.", "values": {"host_band_gap_eV": 2.42, "stable_charges": [1, 0, -1], "further_charges_may_be_stable": true, "transition_levels": [{"charges": "+1/0", "above_valence_band_eV": 0.26, "below_conduction_band_eV": 2.15}, {"charges": "0/-1", "above_valence_band_eV": 1.82, "below_conduction_band_eV": 0.59}], "formation_energy_with_fermi_level_at_valence_band_top_eV": {"+1": 0.19, "0": 0.45, "-1": 2.28, "-2": 5.45}, "formation_energy_with_fermi_level_in_mid_gap_eV": 0.45, "growth_for_these_energies": {"favours_the_defect": "most", "chemical_potentials_from_elements_at_0_K_eV": {"Ni": 0.0, "Zn": -1.01}, "in_equilibrium_with": ["solid NiSe from the Materials Project"]}, "unpaired_electrons": {"+1": 3, "0": 2, "-1": 1}, "capture_of_a_carrier": {"charge_before": -1, "captures": "hole", "zero_phonon_line_eV": 1.83, "relaxation_energy_eV": 0.2, "mean_phonon_energy_meV": 21, "huang_rhys_factor": 9.2, "classical_barrier_to_nonradiative_capture_eV": 3.37, "emission_peak_if_radiative_eV": 1.63, "emission_width_at_300_K_eV": 0.24}}, "measured": ["Measured on ZnSe (F-43m): defect level above the valence band 0.16 eV (for Ni, single donor (0/+)).", "Measured on ZnSe (F-43m): defect level above the valence band 1.85 eV (for Ni, acceptor (-/0), substitutional on cation site).", "Measured on ZnSe (F-43m): defect level above the valence band 1.85 eV (for Ni, single acceptor (0/-))."], "structure": {"cell": {"a": 5.666}, "sites": [["Zn", "4a", 0, 0, 0], ["Se", "4c", 0.25, 0.25, 0.25]], "relaxed_in": "r²SCAN", "starting_structure": "a measured one from the Crystallography Open Database"}, "ground_state": {"method": "r²SCAN", "program": "our DFT code", "energy_above_hull_meV_per_atom": 0, "magnetic_order": "none"}, "notes_on_the_results": {"notes": ["Charges from +2 to −2 were calculated, in a supercell of 54 atoms whose images lie 12.0 Å apart. There, at one mean-value k-point, away from Γ, VASP relaxed 23 defect structures with PBEsol, and then, with r²SCAN, the best at each charge that the defect held. A relaxation stops, often at its first step in the second functional, once it is predicted to gain under 4 meV more in the first or 8 meV in the second, and that gain is counted. One that runs out of steps may have up to 50 meV left. The size correction (after Kumagai and Oba) uses a static permittivity of 9.5.", "Aligned by the mean electrostatic potential, HSE06's valence-band top lies 0.33 eV below r²SCAN's, and its conduction-band bottom 0.22 eV above r²SCAN's, whose gap is 1.86 eV with the supercell's settings. Unless it is said below, a deep level stays put while those edges move, so its depth changes by that edge's shift.", "With r²SCAN, VASP also relaxed the states that are stable or nearly so in a larger supercell, of 128 atoms whose images lie 16.0 Å apart, and corrected them likewise. That changed their energies by −0.01 eV at +1, +0.04 eV at 0 and +0.01 eV at −1. The results include those changes, while the structures, the relaxation that follows a capture and any other state's energy are the first cell's. Counting from the valence-band top, the first cell alone gave (+1/0) at 0.21 eV; (0/−1) at 1.85 eV.", "At a charge of 0, with two unpaired electrons and 80% of the atoms' spin on one Ni, it has 4 Se at 2.40 to 2.44 Å, where Zn had 4 Se at 2.45 Å. At a charge of −1, with one unpaired electron and 90% of the atoms' spin on one Ni, it has 4 Se at 2.39 Å, where Zn had 4 Se at 2.45 Å. At a charge of +1, with three unpaired electrons and 59% of the atoms' spin on one Ni, it has 4 Se at 2.39 Å, where Zn had 4 Se at 2.45 Å.", "At a charge of −1 the defect can capture a hole from the valence-band top, which frees 1.83 eV. The atoms then move, by 2.2 amu^½ Å in mass-weighted distance, and give 0.20 eV to phonons, so the emission peaks at 1.63 eV. Of that relaxation, 0.09 eV is the correction for the cell's size, mostly for the ions' polarisation beyond it. The motion and its forces are only those within the cell. By the forces that set off that motion, the phonons' mean energy is 21 meV, and so the Huang–Rhys factor is 9.2. That makes the band 0.15 eV wide at half its height in the cold, and 0.24 eV at 300 K. The two states' parabolas cross 3.4 eV up, which is the classical barrier to capture without light. Any error in HSE06's gap passes into these energies. Stiff modes rule the phonons' mean energy, so the Huang–Rhys factor is a lower bound. This isn't the light of a transition within Ni's own d or f shells, which wasn't calculated. In our tests in GaN, this method's emission peaks were 0.15 to 0.9 eV too low.", "Where Ni has a partly filled d or f shell, its levels are less sure, since r²SCAN misplaces such a shell. At a charge of +2 a state with two unpaired electrons lay lowest in PBEsol, but had some of its charge in a band. So the one that was kept, with no unpaired electrons, may be an excited state, and that charge more stable than it seems.", "These numbers aren't settled, and are only for information. With the Fermi level at the valence-band top, the formation energy came out at 0.83 eV at a charge of +2.", "With the Fermi level less than 0.14 eV below the conduction-band bottom its energy is below zero, so it would form until it had pushed the Fermi level back.", "The level (+1/0) lies inside r²SCAN's own valence band, and would leave the gap if it moved with that edge to HSE06's. An electron that might trap itself beside it wasn't sought. Only the nearest neighbours are listed, so longer bonds may be left out. HSE06 often makes so wide a gap too narrow, by a few tenths of an eV or, in the widest, by over 2 eV, so levels may lie further from one edge or both than is given, and one just inside the true gap may be missed. The edges' error also passes into the formation energies of charged states, and of those with a shallow or localised carrier.", "The functionals r²SCAN, HSE06 and DD-RSH-CAM disagree on whether this defect can turn positive (a donor level) or negative (an acceptor level): in r²SCAN it is stable at a charge of +1, 0 and −1; in HSE06 at 0 and −1; in DD-RSH-CAM at 0. A level counts here however deep it is, and needn't dope the crystal. Further charges may be stable in r²SCAN. The one level that can be compared is (0/−1): r²SCAN and HSE06 put it 75% and 75% of the way up their gaps, and differ by under 1% of the gap. These results aren't independent: each hybrid starts from r²SCAN's structures and spins and tries no other charge, and r²SCAN takes HSE06's band edges.", "Across a series of dopants on Zn's site in this crystal, r²SCAN, HSE06 and DD-RSH-CAM mostly agree on the trend of the levels that all three give as values. Among 9 dopants, 42 pairs of those levels have the same charges and lie at least 5% of the gap apart in some functional, and all three put 40 of these pairs in the same order. That leaves out any level that one of them doesn't settle, on which they may agree less. On whether a dopant can turn positive, negative, both or neither anywhere in the gap, they agree for 8 of the 11 whose stable charges all three give."]}, "run_times": {"this_property": ["Our DFT code, r²SCAN single point (2 atoms, 6×6×6 k-mesh): 4 s on 4 vCPUs (Intel Xeon).", "Our DFT code, HSE06 single point (2 atoms, 6×6×6 k-mesh): 4 s on 16 vCPUs (Intel Xeon).", "Our DFT code, r²SCAN single point with band energies (2 atoms, 7×7×7 k-mesh, bands at 4 k-points): 4 s on 4 vCPUs (Intel Xeon).", "Our DFT code, r²SCAN DFPT Γ-point phonons, permittivity and Born charges with their ground state (2 atoms, 7×7×7 k-mesh, 10×10×10 k-mesh for the density and further k-points of its own for the field's response): 21 s on 4 vCPUs (Intel Xeon).", "pydefect, finite-size charge corrections, 26 runs: 2 to 3 s each on 4 vCPUs, summing to 57 s.", "Its runs, timed or not, include those on the perfect crystal, and any on an element, but not those behind its hull of competing phases."]}}